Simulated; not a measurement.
{"formula": "CaMgSi2O6", "space_group": "C2/c", "property": "relaxed structure and ground state", "method": {"name": "AM05", "program": "VASP 6.6.1", "in_general": "The crystal is relaxed with density functional theory in VASP, a plane-wave PAW code, using AM05, a GGA functional, with spin. DFT starts from a learned potential's guess (PET-MAD or PET-OMat) where that lies near the starting structure, and from the starting structure too where the guess goes far. A few collinear magnetic orders are tried wherever a moment survives, and the relaxation keeps the starting symmetry unless such an order lowers it. All this is at 0 K, for perfectly ordered crystals, without zero-point energy, spin–orbit coupling, a Hubbard U or long-range dispersion forces. VASP gives the energies, forces and stresses, and our own optimiser moves the atoms and the cell, with the stress corrected for the finite cutoff."}, "structure": {"cell": {"a": 9.817, "b": 8.944, "c": 5.291, "beta": 106.44}, "sites": [["Ca", "4e", 0, 0.2011, 0.25], ["Mg", "4e", 0, 0.5918, 0.25], ["Si", "8f", 0.2135, 0.0936, 0.7661], ["O", "8f", 0.1152, 0.4115, 0.1434], ["O", "8f", 0.1372, 0.2507, 0.6777], ["O", "8f", 0.1493, 0.0156, -0.003]], "relaxed_in": "AM05", "starting_structure": "a measured one from the Crystallography Open Database", "before_relaxation": {"space_group": "C2/c", "cell": {"a": 9.74, "b": 8.917, "c": 5.25, "beta": 105.87}, "sites": [["Ca", "4e", 0, 0.1985, 0.25], ["Mg", "4e", 0, 0.5919, 0.25], ["Si", "8f", 0.2138, 0.0932, 0.7706], ["O", "8f", 0.1155, 0.4131, 0.1419], ["O", "8f", 0.1391, 0.2502, 0.6822], ["O", "8f", 0.1493, 0.0174, 0.0046]]}}, "values": {"volume_Å3_per_atom": 11.14, "density_g_per_cm3": 3.23, "band_gap_eV": 5.14, "least_direct_gap_eV": 5.14, "magnetic_order": "none"}, "measured": ["Measured at an unlisted temperature: a = 9.740 Å, b = 8.917 Å, c = 5.250 Å and β = 105.87° (Thompson and Downs, American Mineralogist, 2007; COD 1000007). The relaxed volume is 1.6% larger. In the measured cell, the relaxed fractional coordinates put every atom within 0.05 Å of its measured place."], "notes_on_the_results": {"notes": ["Relaxed CaMgSi₂O₆: space group C2/c, 20 atoms in the primitive cell, 11.14 Å³ per atom, 3.23 g/cm³", "Neighbours: Ca has 8 O at 2.33 to 2.79 Å. Mg has 6 O (2 at 2.06, 2 at 2.07 and 2 at 2.13 Å) [MgO₆ octahedron, angles 82 to 94°]. Si has 4 O at 1.60 to 1.69 Å [SiO₄ tetrahedron, angles 103 to 118°]. O1 has 1 Si at 1.61 Å, 2 Mg at 2.07 and 2.13 Å and 1 Ca at 2.35 Å. O2 has 1 Si at 1.60 Å, 1 Mg at 2.06 Å and 1 Ca at 2.33 Å. O3 has 2 Si at 1.68 and 1.69 Å (136° apart) and 2 Ca at 2.55 and 2.79 Å. The shortest Ca–Si distance is 3.09 Å, Mg–Mg 3.11 Å, Si–Si 3.13 Å, Mg–Si 3.22 Å and Ca–Mg 3.23 Å.", "Elemental O couldn't be calculated in AM05, so there is no formation energy.", "Magnetism: no moments survive from a start with parallel spins.", "Band gap (AM05): 5.14 eV, direct, at Γ."]}, "run_times": {"this_calculation": ["VASP, AM05 single point, 2 runs (20 atoms): 43 s (24 k-points, spin-polarised, light settings) and 71 s (90 k-points) on 32 vCPUs (Intel Xeon).", "The learned potential PET-OMat, finite-difference Hessian to precondition DFT's relaxation (20 atoms): 13 s on 4 vCPUs (AMD EPYC).", "VASP, AM05 relaxation (20 atoms, 24 k-points, 4 steps): 94 s on 32 vCPUs (AMD EPYC).", "VASP, AM05 single point with band energies (20 atoms, 45 k-points, bands at 111 k-points): 2.5 min on 32 vCPUs (Intel Xeon).", "Together these used 3.2 vCPU-hours."]}}